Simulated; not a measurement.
{"formula": "CuMg2Cl6", "space_group": "C2/m", "property": "altermagnetism and spin splitting", "method": {"name": "r²SCAN+U+rVV10 (U = 3 eV on Cu)", "program": "dft", "known_error": "Its classing of a given order agreed with a second analysis for all 137 antiferromagnets in our tests, so it is as sure as the calculated order and structure."}, "notes": ["These values belong to the calculated collinear order, which may well not be the real one, and another order would have others.", "The remaining notes are on the crystal's structure and ground state.", "In our tests on five chlorides and bromides, the gap in r²SCAN with a U was up to 1.5 eV too narrow.", "r²SCAN+U+rVV10 can choose the wrong magnetic order, or give one to a crystal that really has none."], "caution": "The crystal's structure or ground state is in some doubt; see the notes after the results.", "values": {"is_altermagnet": false, "largest_spin_moment_within_a_sphere_μB": 0.63}, "structure": {"cell": {"a": 13.17, "b": 3.638, "c": 8.42, "beta": 106.05}, "sites": [["Cu", "2a", 0, 0, 0], ["Mg", "4i", 0.3284, 0, 0.6774], ["Cl", "4i", 0.0328, 0, 0.283], ["Cl", "4i", 0.3066, 0, 0.3734], ["Cl", "4i", 0.365, 0, 0.9744]], "relaxed_in": "r²SCAN+U+rVV10 (U = 3 eV on Cu)", "starting_structure": "a calculated one from the Alexandria database"}, "ground_state": {"method": "r²SCAN+U+rVV10", "program": "dft", "energy_above_hull_meV_per_atom": 27, "magnetic_order": "antiferromagnetic", "kind_of_order_is_decided_in_this_method": false}, "notes_on_the_results": {"notes": ["In the calculated order, spins are parallel out to 7.28 Å, and opposed in all of the Cu–Cu pairs at 8.42 Å and in none at 8.55 Å. The real crystal's pattern can be another.", "It isn't an altermagnet, since a translation takes one spin's atoms to the other's, which makes the two spins' bands the same at every k-point. None of the orders that were searched is one.", "The remaining notes are on the crystal's structure and ground state.", "Started from a learned potential's guess instead, DFT relaxes the crystal into another form, with space group P-1 and 21.76 Å³ per atom, which is 12 meV per atom lower, and which the energy above the hull doesn't count.", "The magnetic order is undecided, since the lowest states are too close to rank with confidence."]}}